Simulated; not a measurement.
{"material": "amorphous Al₂Zn₂O₅ on 4H-SiC", "family": "amorphous insulators on GaN and silicon carbide", "design": {"channel": "4H-SiC", "host": "Al", "guest": "Zn", "share": 0.5, "nitrogen": 0}, "what": "one periodic stack of amorphous Al₂Zn₂O₅ and 4H-SiC(0001), with two interfaces", "formula": "Al28Zn28C120H24O82Si120", "method": "Quenched from the melt with the learned potential PET-MAD, and partly relaxed in r²SCAN with the channel's inner planes held. The barriers use this stack's line-up, HSE06 edges for the channel, and dielectric-dependent PBE0 edges for the vibrating glass. The channel is two mirrored halves, whose backs are capped with hydrogen and face each other across a gap.", "check_against_measurements": {"summary": "Barriers for holes were compared with 18 photoemission values from three groups, mostly of simple oxides on GaN. A change of insulator within one group's values was 0.63 eV off, against 1.03 eV for predicting no change, but among the metal oxides alone it was hardly better than predicting no change. Barriers for electrons failed the same check (1.6 eV off, no better than no change), and oxynitrides, the interface's own dipole and the other properties are unchecked.", "properties": {"barrier for holes": {"bar": "missed, with an error in a change of 0.63 eV, where 0.5 was allowed and predicting no change gives 1.03", "least_change_taken_as_resolved": "0.65 eV"}}, "failed": {"barrier for electrons": "an error in a change of 1.63 eV, against a bar of 0.50 and 1.60 for predicting no change"}}, "known_limit": "Against 12 measured cases on GaN and SiC, ten of this method's conduction edges were within about 0.8 eV, as often high as low. MgO's was about 3 eV too low, and that of an oxide of Al and Ti 1.5 eV too high. So a change in the barrier for electrons between insulators was no better than predicting none.", "caveats": ["By our own rule, a cell is partly crystallised if its cations' strongest Bragg peak is over half a perfect crystal's. Glassy ones have 0.15 to 0.4 of it, and some lie between.", "The hybrid's gaps of these glasses can miss those of real films by about 2 eV either way. Silica's is 9.9 eV against a measured 8.9 (Afanas'ev and Stesmans, 2000), and MgO's barriers on GaN are 2.3 eV for holes and 0.1 for electrons, against a measured 1.2 and 2.8 (Supardan and colleagues, 2019)."], "against_photoemission": "This very pair wasn't compared. In the check's Al₂O₃ on 4H-SiC, the insulator's conduction edge over the channel's valence edge is 0.82 eV below one group's measured value, and the barrier for holes is 0.71 eV above one group's measured value. In the check's Al₂Hf₂O₇ on 4H-SiC, the insulator's conduction edge over the channel's valence edge is 0.24 eV below one group's measured value, and the barrier for holes is 1.01 eV above one group's measured value. This design may miss by another amount.", "quench_ps": 14.1, "partly_crystallised": false, "strongest_bragg_peak_of_the_cations": 0.299, "barriers_ev": {"electrons": -0.199, "holes": 2.359}, "r2scan_gap_at_one_k_point_ev": 2.276, "largest_force_left_ev_angstrom": 0.063, "structure_from_learned_potential": {"lattice_angstrom": [[9.228, 5.328, 0.0], [-9.228, 5.328, 0.0], [0.0, 0.0, 47.592]], "sites_fractional": [["Si", 0.0037, 0.5034, 0.577], ["Si", 0.1708, 0.8361, 0.5768], ["Si", 0.01, 0.0073, 0.5753], ["Si", 0.1701, 0.3359, 0.5754], ["Si", 0.3369, 0.6656, 0.5768], ["Si", 0.3348, 0.1728, 0.5748], ["Si", 0.5081, 0.5086, 0.574], ["Si", 0.6739, 0.8405, 0.5759], ["Si", 0.5057, 0.008, 0.5769], ["Si", 0.6683, 0.3381, 0.5747], ["Si", 0.8373, 0.6728, 0.5767], ["Si", 0.8336, 0.17, 0.5763], ["C", 0.1716, 0.6692, 0.5634], ["C", 0.3372, 0.0045, 0.5634], ["C", 0.1704, 0.1719, 0.5612], ["C", 0.3371, 0.5026, 0.5625], ["C", 0.503, 0.8373, 0.5643], ["C", 0.5031, 0.3387, 0.562], ["C", 0.6727, 0.6745, 0.5618], ["C", 0.8391, 0.0058, 0.5632], ["C", 0.6696, 0.1713, 0.5623], ["C", 0.8368, 0.5051, 0.5634], ["C", 0.0047, 0.8369, 0.5632], ["C", 0.0019, 0.3355, 0.5634], ["Si", 0.1676, 0.6671, 0.5234], ["Si", 0.3339, 0.0004, 0.5233], ["Si", 0.167, 0.1675, 0.5223], ["Si", 0.3336, 0.5005, 0.5228], ["Si", 0.5, 0.8338, 0.5236], ["Si", 0.5004, 0.3341, 0.5225], ["Si", 0.668, 0.6683, 0.5226], ["Si", 0.8343, 0.001, 0.5231], ["Si", 0.667, 0.1672, 0.5228], ["Si", 0.8341, 0.5011, 0.5233], ["Si", 0.0007, 0.8336, 0.5232], ["Si", 0.9999, 0.3334, 0.5233], ["C", 0.1667, 0.5, 0.5098], ["C", 0.3333, 0.8333, 0.5098], ["C", 0.1667, 1.0, 0.5098], ["C", 0.3333, 0.3333, 0.5098], ["C", 0.5, 0.6667, 0.5098], ["C", 0.5, 0.1667, 0.5098], ["C", 0.6667, 0.5, 0.5098], ["C", 0.8333, 0.8333, 0.5098], ["C", 0.6667, 1.0, 0.5098], ["C", 0.8333, 0.3333, 0.5098], ["C", 0.0, 0.6667, 0.5098], ["C", 0.0, 0.1667, 0.5098], ["Si", 0.1667, 0.5, 0.47], ["Si", 0.3333, 0.8333, 0.47], ["Si", 0.1667, 1.0, 0.47], ["Si", 0.3333, 0.3333, 0.47], ["Si", 0.5, 0.6667, 0.47], ["Si", 0.5, 0.1667, 0.47], ["Si", 0.6667, 0.5, 0.47], ["Si", 0.8333, 0.8333, 0.47], ["Si", 0.6667, 1.0, 0.47], ["Si", 0.8333, 0.3333, 0.47], ["Si", 0.0, 0.6667, 0.47], ["Si", 0.0, 0.1667, 0.47], ["C", 0.1667, 0.6667, 0.4568], ["C", 0.3333, 0.0, 0.4568], ["C", 0.1667, 0.1667, 0.4568], ["C", 0.3333, 0.5, 0.4568], ["C", 0.5, 0.8333, 0.4568], ["C", 0.5, 0.3333, 0.4568], ["C", 0.6667, 0.6667, 0.4568], ["C", 0.8333, 0.0, 0.4568], ["C", 0.6667, 0.1667, 0.4568], ["C", 0.8333, 0.5, 0.4568], ["C", 0.0, 0.8333, 0.4568], ["C", 0.0, 0.3333, 0.4568], ["Si", 0.1667, 0.6667, 0.4171], ["Si", 0.3333, 0.0, 0.4171], ["Si", 0.1667, 0.1667, 0.4171], ["Si", 0.3333, 0.5, 0.4171], ["Si", 0.5, 0.8333, 0.4171], ["Si", 0.5, 0.3333, 0.4171], ["Si", 0.6667, 0.6667, 0.4171], ["Si", 0.8333, 0.0, 0.4171], ["Si", 0.6667, 0.1667, 0.4171], ["Si", 0.8333, 0.5, 0.4171], ["Si", 0.0, 0.8333, 0.4171], ["Si", 0.0, 0.3333, 0.4171], ["C", 1.0, 0.5, 0.404], ["C", 0.1667, 0.8333, 0.404], ["C", 0.0, 0.0, 0.404], ["C", 0.1667, 0.3333, 0.404], ["C", 0.3333, 0.6667, 0.404], ["C", 0.3333, 0.1667, 0.404], ["C", 0.5, 0.5, 0.404], ["C", 0.6667, 0.8333, 0.404], ["C", 0.5, 1.0, 0.404], ["C", 0.6667, 0.3333, 0.404], ["C", 0.8333, 0.6667, 0.404], ["C", 0.8333, 0.1667, 0.404], ["Si", 1.0, 0.5, 0.3642], ["Si", 0.1667, 0.8333, 0.3642], ["Si", 0.0, 0.0, 0.3642], ["Si", 0.1667, 0.3333, 0.3642], ["Si", 0.3333, 0.6667, 0.3642], ["Si", 0.3333, 0.1667, 0.3642], ["Si", 0.5, 0.5, 0.3642], ["Si", 0.6667, 0.8333, 0.3642], ["Si", 0.5, 1.0, 0.3642], ["Si", 0.6667, 0.3333, 0.3642], ["Si", 0.8333, 0.6667, 0.3642], ["Si", 0.8333, 0.1667, 0.3642], ["C", 0.1667, 0.6667, 0.3509], ["C", 0.3333, 0.0, 0.3509], ["C", 0.1667, 0.1667, 0.3509], ["C", 0.3333, 0.5, 0.3509], ["C", 0.5, 0.8333, 0.3509], ["C", 0.5, 0.3333, 0.3509], ["C", 0.6667, 0.6667, 0.3509], ["C", 0.8333, 0.0, 0.3509], ["C", 0.6667, 0.1667, 0.3509], ["C", 0.8333, 0.5, 0.3509], ["C", 0.0, 0.8333, 0.3509], ["C", 0.0, 0.3333, 0.3509], ["H", 0.1667, 0.6667, 0.3285], ["H", 0.3333, 0.0, 0.3285], ["H", 0.1667, 0.1667, 0.3285], ["H", 0.3333, 0.5, 0.3285], ["H", 0.5, 0.8333, 0.3285], ["H", 0.5, 0.3333, 0.3285], ["H", 0.6667, 0.6667, 0.3285], ["H", 0.8333, 0.0, 0.3285], ["H", 0.6667, 0.1667, 0.3285], ["H", 0.8333, 0.5, 0.3285], ["H", 0.0, 0.8333, 0.3285], ["H", 0.0, 0.3333, 0.3285], ["Si", 0.0004, 0.4982, 0.0007], ["Si", 0.1713, 0.8365, 0.0005], ["Si", 0.0003, 0.0008, 0.9998], ["Si", 0.1628, 0.3298, 0.0004], ["Si", 0.3333, 0.6667, 0.9991], ["Si", 0.3296, 0.1647, 0.9999], ["Si", 0.4971, 0.4967, 0.9973], ["Si", 0.6665, 0.8351, 0.9983], ["Si", 0.4998, 0.0033, 0.0003], ["Si", 0.6681, 0.3334, 0.9994], ["Si", 0.8324, 0.6651, 0.9992], ["Si", 0.8332, 0.1697, 0.0009], ["C", 0.1671, 0.667, 0.0129], ["C", 0.3343, 0.0023, 0.0139], ["C", 0.1655, 0.1656, 0.0135], ["C", 0.3323, 0.4987, 0.0121], ["C", 0.4998, 0.8344, 0.0124], ["C", 0.4994, 0.3324, 0.0119], ["C", 0.6642, 0.6657, 0.0114], ["C", 0.8334, 0.0007, 0.0125], ["C", 0.6666, 0.1676, 0.0135], ["C", 0.8332, 0.4997, 0.013], ["C", 0.0002, 0.8335, 0.0125], ["C", 0.9997, 0.333, 0.0142], ["Si", 0.1669, 0.6667, 0.0528], ["Si", 0.3336, 0.0006, 0.0532], ["Si", 0.1664, 0.1664, 0.0531], ["Si", 0.3335, 0.5, 0.0523], ["Si", 0.5, 0.8334, 0.0524], ["Si", 0.5, 0.3335, 0.0523], ["Si", 0.6657, 0.6663, 0.052], ["Si", 0.8332, 0.9998, 0.0526], ["Si", 0.6665, 0.1669, 0.0531], ["Si", 0.8331, 0.4999, 0.0528], ["Si", 0.9999, 0.8333, 0.0526], ["Si", 0.0, 0.3333, 0.0534], ["C", 0.1667, 0.5, 0.066], ["C", 0.3333, 0.8333, 0.066], ["C", 0.1667, 1.0, 0.066], ["C", 0.3333, 0.3333, 0.066], ["C", 0.5, 0.6667, 0.066], ["C", 0.5, 0.1667, 0.066], ["C", 0.6667, 0.5, 0.066], ["C", 0.8333, 0.8333, 0.066], ["C", 0.6667, 1.0, 0.066], ["C", 0.8333, 0.3333, 0.066], ["C", 0.0, 0.6667, 0.066], ["C", 0.0, 0.1667, 0.066], ["Si", 0.1667, 0.5, 0.1058], ["Si", 0.3333, 0.8333, 0.1058], ["Si", 0.1667, 1.0, 0.1058], ["Si", 0.3333, 0.3333, 0.1058], ["Si", 0.5, 0.6667, 0.1058], ["Si", 0.5, 0.1667, 0.1058], ["Si", 0.6667, 0.5, 0.1058], ["Si", 0.8333, 0.8333, 0.1058], ["Si", 0.6667, 1.0, 0.1058], ["Si", 0.8333, 0.3333, 0.1058], ["Si", 0.0, 0.6667, 0.1058], ["Si", 0.0, 0.1667, 0.1058], ["C", 0.1667, 0.6667, 0.1191], ["C", 0.3333, 0.0, 0.1191], ["C", 0.1667, 0.1667, 0.1191], ["C", 0.3333, 0.5, 0.1191], ["C", 0.5, 0.8333, 0.1191], ["C", 0.5, 0.3333, 0.1191], ["C", 0.6667, 0.6667, 0.1191], ["C", 0.8333, 0.0, 0.1191], ["C", 0.6667, 0.1667, 0.1191], ["C", 0.8333, 0.5, 0.1191], ["C", 0.0, 0.8333, 0.1191], ["C", 0.0, 0.3333, 0.1191], ["Si", 0.1667, 0.6667, 0.1587], ["Si", 0.3333, 0.0, 0.1587], ["Si", 0.1667, 0.1667, 0.1587], ["Si", 0.3333, 0.5, 0.1587], ["Si", 0.5, 0.8333, 0.1587], ["Si", 0.5, 0.3333, 0.1587], ["Si", 0.6667, 0.6667, 0.1587], ["Si", 0.8333, 0.0, 0.1587], ["Si", 0.6667, 0.1667, 0.1587], ["Si", 0.8333, 0.5, 0.1587], ["Si", 0.0, 0.8333, 0.1587], ["Si", 0.0, 0.3333, 0.1587], ["C", 1.0, 0.5, 0.1718], ["C", 0.1667, 0.8333, 0.1718], ["C", 0.0, 0.0, 0.1718], ["C", 0.1667, 0.3333, 0.1718], ["C", 0.3333, 0.6667, 0.1718], ["C", 0.3333, 0.1667, 0.1718], ["C", 0.5, 0.5, 0.1718], ["C", 0.6667, 0.8333, 0.1718], ["C", 0.5, 1.0, 0.1718], ["C", 0.6667, 0.3333, 0.1718], ["C", 0.8333, 0.6667, 0.1718], ["C", 0.8333, 0.1667, 0.1718], ["Si", 1.0, 0.5, 0.2116], ["Si", 0.1667, 0.8333, 0.2116], ["Si", 0.0, 0.0, 0.2116], ["Si", 0.1667, 0.3333, 0.2116], ["Si", 0.3333, 0.6667, 0.2116], ["Si", 0.3333, 0.1667, 0.2116], ["Si", 0.5, 0.5, 0.2116], ["Si", 0.6667, 0.8333, 0.2116], ["Si", 0.5, 1.0, 0.2116], ["Si", 0.6667, 0.3333, 0.2116], ["Si", 0.8333, 0.6667, 0.2116], ["Si", 0.8333, 0.1667, 0.2116], ["C", 0.1667, 0.6667, 0.2249], ["C", 0.3333, 0.0, 0.2249], ["C", 0.1667, 0.1667, 0.2249], ["C", 0.3333, 0.5, 0.2249], ["C", 0.5, 0.8333, 0.2249], ["C", 0.5, 0.3333, 0.2249], ["C", 0.6667, 0.6667, 0.2249], ["C", 0.8333, 0.0, 0.2249], ["C", 0.6667, 0.1667, 0.2249], ["C", 0.8333, 0.5, 0.2249], ["C", 0.0, 0.8333, 0.2249], ["C", 0.0, 0.3333, 0.2249], ["H", 0.1667, 0.6667, 0.2474], ["H", 0.3333, 0.0, 0.2474], ["H", 0.1667, 0.1667, 0.2474], ["H", 0.3333, 0.5, 0.2474], ["H", 0.5, 0.8333, 0.2474], ["H", 0.5, 0.3333, 0.2474], ["H", 0.6667, 0.6667, 0.2474], ["H", 0.8333, 0.0, 0.2474], ["H", 0.6667, 0.1667, 0.2474], ["H", 0.8333, 0.5, 0.2474], ["H", 0.0, 0.8333, 0.2474], ["H", 0.0, 0.3333, 0.2474], ["Zn", 0.0827, 0.9287, 0.797], ["Al", 0.345, 0.4866, 0.7388], ["O", 0.0697, 0.1, 0.7138], ["Zn", 0.8818, 0.6593, 0.6886], ["O", 0.4797, 0.914, 0.7225], ["O", 0.4278, 0.4073, 0.7178], ["Al", 0.5023, 0.218, 0.7808], ["Al", 0.0495, 0.4063, 0.8281], ["O", 0.5689, 0.8416, 0.865], ["O", 0.483, 0.4803, 0.9628], ["O", 0.0006, 0.7786, 0.7655], ["O", 0.3811, 0.046, 0.7639], ["O", 0.786, 0.0035, 0.6915], ["Zn", 0.6412, 0.0221, 0.8838], ["Al", 0.7118, 0.1674, 0.8247], ["O", 0.0029, 0.4843, 0.9663], ["Al", 0.5864, 0.8317, 0.8279], ["Zn", 0.8542, 0.5106, 0.9416], ["O", 0.6761, 0.332, 0.9647], ["O", 0.1723, 0.0016, 0.9226], ["O", 0.4357, 0.3477, 0.7881], ["Al", 0.1286, 0.7581, 0.8335], ["Al", 0.8157, 0.3203, 0.7478], ["O", 0.1825, 0.791, 0.7212], ["O", 0.1909, 0.8521, 0.9662], ["O", 0.6369, 0.7033, 0.8164], ["O", 0.9973, 0.6556, 0.6609], ["O", 0.7192, 0.5228, 0.8107], ["O", 0.8339, 0.1846, 0.9661], ["Zn", 0.5968, 0.6833, 0.8869], ["O", 0.8346, 0.9219, 0.7628], ["O", 0.0074, 0.6783, 0.921], ["Zn", 0.0127, 0.1225, 0.7521], ["O", 0.0402, 0.1744, 0.6549], ["Al", 0.2417, 0.2994, 0.788], ["O", 0.4145, 0.7956, 0.8178], ["Al", 0.9976, 0.5024, 0.6468], ["O", 0.8255, 0.1634, 0.7577], ["O", 0.7139, 0.1862, 0.8612], ["O", 0.5303, 0.5268, 0.6087], ["Al", 0.3682, 0.0475, 0.6702], ["O", 0.5482, 0.1253, 0.8066], ["Al", 0.998, 0.3303, 0.9439], ["O", 0.0066, 0.5007, 0.6104], ["Zn", 0.2705, 0.2041, 0.7138], ["O", 0.3471, 0.6287, 0.7199], ["O", 0.6097, 0.6549, 0.6604], ["Zn", 0.1713, 0.6606, 0.938], ["Al", 0.7377, 0.9986, 0.7775], ["O", 0.0816, 0.5848, 0.8188], ["Zn", 0.8727, 0.0272, 0.631], ["O", 0.7624, 0.2641, 0.7122], ["O", 0.3283, 0.191, 0.6087], ["O", 0.2045, 0.7716, 0.8667], ["Zn", 0.2907, 0.6139, 0.7987], ["O", 0.7275, 0.6527, 0.8699], ["Zn", 0.0082, 0.8274, 0.9464], ["Al", 0.4314, 0.7637, 0.7483], ["Al", 0.1512, 0.1536, 0.9395], ["Al", 0.0958, 0.6926, 0.7526], ["O", 0.5191, 0.0215, 0.6117], ["O", 0.034, 0.0284, 0.6094], ["Al", 0.4004, 0.9262, 0.7937], ["O", 0.1416, 0.3092, 0.9661], ["O", 0.1796, 0.338, 0.6101], ["Zn", 0.8252, 0.0158, 0.9428], ["Zn", 0.6292, 0.4508, 0.7325], ["O", 0.6703, 0.85, 0.9639], ["Al", 0.3377, 0.0074, 0.941], ["Al", 0.9687, 0.0516, 0.6829], ["Zn", 0.2621, 0.7046, 0.6911], ["O", 0.8398, 0.6624, 0.965], ["O", 0.4966, 0.1677, 0.9247], ["O", 0.8297, 0.754, 0.7141], ["Al", 0.3461, 0.9628, 0.73], ["O", 0.5512, 0.9029, 0.772], ["Zn", 0.5004, 0.8332, 0.9401], ["O", 0.6824, 0.4582, 0.6918], ["Al", 0.8426, 0.7704, 0.7508], ["Zn", 0.4668, 0.3204, 0.9386], ["Zn", 0.0528, 0.8502, 0.6414], ["Zn", 0.339, 0.5074, 0.938], ["Al", 0.6787, 0.1971, 0.6294], ["O", 0.2899, 0.3093, 0.9187], ["O", 0.3709, 0.0986, 0.7059], ["O", 0.6511, 0.3249, 0.6094], ["O", 0.4995, 0.0201, 0.9657], ["Zn", 0.4923, 0.3444, 0.6279], ["O", 0.3453, 0.3757, 0.6511], ["Zn", 0.879, 0.5028, 0.7976], ["O", 0.1419, 0.4717, 0.9224], ["O", 0.0033, 0.0039, 0.9644], ["Zn", 0.7255, 0.804, 0.6863], ["O", 0.6897, 0.8425, 0.6109], ["O", 0.833, 0.3246, 0.9227], ["Al", 0.7765, 0.6697, 0.8352], ["O", 0.2398, 0.9021, 0.811], ["O", 0.8252, 0.3397, 0.6539], ["Zn", 0.1431, 0.8404, 0.8972], ["O", 0.1155, 0.1153, 0.7878], ["O", 0.8092, 0.1576, 0.6111], ["O", 0.336, 0.6687, 0.9645], ["O", 0.1987, 0.4081, 0.8103], ["O", 0.6617, 0.0258, 0.9226], ["O", 0.1763, 0.8343, 0.611], ["O", 0.8721, 0.3191, 0.8128], ["O", 0.5556, 0.1832, 0.6597], ["Zn", 0.3458, 0.8313, 0.6281], ["O", 0.2226, 0.0569, 0.6553], ["Zn", 0.8755, 0.3191, 0.8841], ["Al", 0.6775, 0.6846, 0.6263], ["O", 0.45, 0.6709, 0.9098], ["O", 0.9054, 0.889, 0.6599], ["Al", 0.7062, 0.3124, 0.682], ["O", 0.1708, 0.5311, 0.6592], ["O", 0.9571, 0.5018, 0.7559], ["O", 0.8278, 0.6812, 0.6111], ["O", 0.655, 0.3202, 0.7591], ["O", 0.3099, 0.1521, 0.965], ["O", 0.9996, 0.1716, 0.923], ["Al", 0.1844, 0.1774, 0.6342], ["Al", 0.5833, 0.5529, 0.7902], ["Al", 0.2668, 0.4831, 0.6353], ["O", 0.7257, 0.0091, 0.8153], ["O", 0.3393, 0.6506, 0.612], ["Zn", 0.5009, 0.4745, 0.6799], ["O", 0.6852, 0.606, 0.7589], ["O", 0.2709, 0.74, 0.7682], ["O", 0.3326, 0.8564, 0.9202], ["Al", 0.6571, 0.1793, 0.9409], ["O", 0.3471, 0.874, 0.6663], ["O", 0.9681, 0.7746, 0.83], ["Zn", 0.3624, 0.7617, 0.8846], ["Zn", 0.681, 0.0528, 0.7168], ["Zn", 0.1523, 0.3364, 0.8947], ["O", 0.0473, 0.3601, 0.8637], ["O", 0.2013, 0.3324, 0.7532], ["O", 0.4371, 0.5996, 0.7689]]}, "structure_after_r2scan": {"lattice_angstrom": [[9.228, 5.328, 0.0], [-9.228, 5.328, 0.0], [0.0, 0.0, 47.592]], "sites_fractional": [["Si", 0.0007, 0.5002, 0.577], ["Si", 0.1679, 0.833, 0.5768], ["Si", 0.0073, 0.0042, 0.5754], ["Si", 0.167, 0.3324, 0.5754], ["Si", 0.3337, 0.6616, 0.5768], ["Si", 0.3317, 0.1692, 0.5749], ["Si", 0.5056, 0.5056, 0.5741], ["Si", 0.671, 0.837, 0.5762], ["Si", 0.5026, 0.004, 0.5768], ["Si", 0.6655, 0.3345, 0.575], ["Si", 0.835, 0.6696, 0.5767], ["Si", 0.831, 0.1671, 0.5763], ["C", 0.169, 0.6664, 0.5635], ["C", 0.3346, 0.0016, 0.5635], ["C", 0.1678, 0.1689, 0.5613], ["C", 0.3347, 0.4993, 0.5626], ["C", 0.5006, 0.8338, 0.5644], ["C", 0.5007, 0.3357, 0.5622], ["C", 0.6704, 0.6716, 0.5619], ["C", 0.8367, 0.0029, 0.5634], ["C", 0.6671, 0.1684, 0.5624], ["C", 0.8341, 0.5019, 0.5636], ["C", 0.0023, 0.8342, 0.5633], ["C", 0.9995, 0.3329, 0.5634], ["Si", 0.1672, 0.6665, 0.5235], ["Si", 0.3335, 0.0, 0.5234], ["Si", 0.1666, 0.167, 0.5224], ["Si", 0.3333, 0.4999, 0.5228], ["Si", 0.4996, 0.8331, 0.5236], ["Si", 0.5, 0.3336, 0.5226], ["Si", 0.6677, 0.6679, 0.5227], ["Si", 0.834, 0.0006, 0.5232], ["Si", 0.6667, 0.1669, 0.5229], ["Si", 0.8336, 0.5006, 0.5234], ["Si", 0.0003, 0.8332, 0.5233], ["Si", 0.9996, 0.3329, 0.5233], ["C", 0.1667, 0.5, 0.5098], ["C", 0.3333, 0.8333, 0.5098], ["C", 0.1667, 1.0, 0.5098], ["C", 0.3333, 0.3333, 0.5098], ["C", 0.5, 0.6667, 0.5098], ["C", 0.5, 0.1667, 0.5098], ["C", 0.6667, 0.5, 0.5098], ["C", 0.8333, 0.8333, 0.5098], ["C", 0.6667, 1.0, 0.5098], ["C", 0.8333, 0.3333, 0.5098], ["C", 0.0, 0.6667, 0.5098], ["C", 0.0, 0.1667, 0.5098], ["Si", 0.1667, 0.5, 0.47], ["Si", 0.3333, 0.8333, 0.47], ["Si", 0.1667, 1.0, 0.47], ["Si", 0.3333, 0.3333, 0.47], ["Si", 0.5, 0.6667, 0.47], ["Si", 0.5, 0.1667, 0.47], ["Si", 0.6667, 0.5, 0.47], ["Si", 0.8333, 0.8333, 0.47], ["Si", 0.6667, 1.0, 0.47], ["Si", 0.8333, 0.3333, 0.47], ["Si", 0.0, 0.6667, 0.47], ["Si", 0.0, 0.1667, 0.47], ["C", 0.1667, 0.6667, 0.4568], ["C", 0.3333, 0.0, 0.4568], ["C", 0.1667, 0.1667, 0.4568], ["C", 0.3333, 0.5, 0.4568], ["C", 0.5, 0.8333, 0.4568], ["C", 0.5, 0.3333, 0.4568], ["C", 0.6667, 0.6667, 0.4568], ["C", 0.8333, 0.0, 0.4568], ["C", 0.6667, 0.1667, 0.4568], ["C", 0.8333, 0.5, 0.4568], ["C", 0.0, 0.8333, 0.4568], ["C", 0.0, 0.3333, 0.4568], ["Si", 0.1667, 0.6667, 0.4171], ["Si", 0.3333, 0.0, 0.4171], ["Si", 0.1667, 0.1667, 0.4171], ["Si", 0.3333, 0.5, 0.4171], ["Si", 0.5, 0.8333, 0.4171], ["Si", 0.5, 0.3333, 0.4171], ["Si", 0.6667, 0.6667, 0.4171], ["Si", 0.8333, 0.0, 0.4171], ["Si", 0.6667, 0.1667, 0.4171], ["Si", 0.8333, 0.5, 0.4171], ["Si", 0.0, 0.8333, 0.4171], ["Si", 0.0, 0.3333, 0.4171], ["C", 1.0, 0.5, 0.404], ["C", 0.1667, 0.8333, 0.404], ["C", 0.0, 0.0, 0.404], ["C", 0.1667, 0.3333, 0.404], ["C", 0.3333, 0.6667, 0.404], ["C", 0.3333, 0.1667, 0.404], ["C", 0.5, 0.5, 0.404], ["C", 0.6667, 0.8333, 0.404], ["C", 0.5, 1.0, 0.404], ["C", 0.6667, 0.3333, 0.404], ["C", 0.8333, 0.6667, 0.404], ["C", 0.8333, 0.1667, 0.404], ["Si", 1.0, 0.5, 0.3642], ["Si", 0.1667, 0.8333, 0.3642], ["Si", 0.0, 0.0, 0.3642], ["Si", 0.1667, 0.3333, 0.3642], ["Si", 0.3333, 0.6667, 0.3642], ["Si", 0.3333, 0.1667, 0.3642], ["Si", 0.5, 0.5, 0.3642], ["Si", 0.6667, 0.8333, 0.3642], ["Si", 0.5, 1.0, 0.3642], ["Si", 0.6667, 0.3333, 0.3642], ["Si", 0.8333, 0.6667, 0.3642], ["Si", 0.8333, 0.1667, 0.3642], ["C", 0.1667, 0.6667, 0.3509], ["C", 0.3333, 0.0, 0.3509], ["C", 0.1667, 0.1667, 0.3509], ["C", 0.3333, 0.5, 0.3509], ["C", 0.5, 0.8333, 0.3509], ["C", 0.5, 0.3333, 0.3509], ["C", 0.6667, 0.6667, 0.3509], ["C", 0.8333, 0.0, 0.3509], ["C", 0.6667, 0.1667, 0.3509], ["C", 0.8333, 0.5, 0.3509], ["C", 0.0, 0.8333, 0.3509], ["C", 0.0, 0.3333, 0.3509], ["H", 0.1667, 0.6667, 0.3285], ["H", 0.3333, 0.0, 0.3285], ["H", 0.1667, 0.1667, 0.3285], ["H", 0.3333, 0.5, 0.3285], ["H", 0.5, 0.8333, 0.3285], ["H", 0.5, 0.3333, 0.3285], ["H", 0.6667, 0.6667, 0.3285], ["H", 0.8333, 0.0, 0.3285], ["H", 0.6667, 0.1667, 0.3285], ["H", 0.8333, 0.5, 0.3285], ["H", 0.0, 0.8333, 0.3285], ["H", 0.0, 0.3333, 0.3285], ["Si", 0.9988, 0.4963, 0.0008], ["Si", 0.17, 0.8346, 0.0006], ["Si", 0.9989, 0.9989, 0.0001], ["Si", 0.1611, 0.328, 0.0005], ["Si", 0.3316, 0.6647, 0.9993], ["Si", 0.328, 0.1628, 0.0002], ["Si", 0.4957, 0.4948, 0.9975], ["Si", 0.6651, 0.8329, 0.9985], ["Si", 0.4984, 0.0014, 0.0005], ["Si", 0.6665, 0.3316, 0.9996], ["Si", 0.8311, 0.6633, 0.9994], ["Si", 0.8315, 0.1676, 0.0011], ["C", 0.1656, 0.6652, 0.0129], ["C", 0.3331, 0.0006, 0.014], ["C", 0.1644, 0.1643, 0.0136], ["C", 0.3309, 0.4971, 0.0121], ["C", 0.4984, 0.8327, 0.0124], ["C", 0.4981, 0.3307, 0.012], ["C", 0.6631, 0.664, 0.0115], ["C", 0.8321, 0.9991, 0.0126], ["C", 0.6652, 0.1658, 0.0136], ["C", 0.832, 0.498, 0.0131], ["C", 0.9992, 0.8319, 0.0126], ["C", 0.9983, 0.3314, 0.0143], ["Si", 0.1665, 0.6663, 0.0527], ["Si", 0.3334, 0.0004, 0.0532], ["Si", 0.1662, 0.1661, 0.0531], ["Si", 0.3332, 0.4996, 0.0523], ["Si", 0.4997, 0.8331, 0.0524], ["Si", 0.4997, 0.333, 0.0523], ["Si", 0.6655, 0.6659, 0.052], ["Si", 0.833, 0.9996, 0.0526], ["Si", 0.6663, 0.1666, 0.053], ["Si", 0.8329, 0.4995, 0.0527], ["Si", 0.9997, 0.833, 0.0526], ["Si", 0.9997, 0.333, 0.0533], ["C", 0.1667, 0.5, 0.066], ["C", 0.3333, 0.8333, 0.066], ["C", 0.1667, 1.0, 0.066], ["C", 0.3333, 0.3333, 0.066], ["C", 0.5, 0.6667, 0.066], ["C", 0.5, 0.1667, 0.066], ["C", 0.6667, 0.5, 0.066], ["C", 0.8333, 0.8333, 0.066], ["C", 0.6667, 1.0, 0.066], ["C", 0.8333, 0.3333, 0.066], ["C", 0.0, 0.6667, 0.066], ["C", 0.0, 0.1667, 0.066], ["Si", 0.1667, 0.5, 0.1058], ["Si", 0.3333, 0.8333, 0.1058], ["Si", 0.1667, 1.0, 0.1058], ["Si", 0.3333, 0.3333, 0.1058], ["Si", 0.5, 0.6667, 0.1058], ["Si", 0.5, 0.1667, 0.1058], ["Si", 0.6667, 0.5, 0.1058], ["Si", 0.8333, 0.8333, 0.1058], ["Si", 0.6667, 1.0, 0.1058], ["Si", 0.8333, 0.3333, 0.1058], ["Si", 0.0, 0.6667, 0.1058], ["Si", 0.0, 0.1667, 0.1058], ["C", 0.1667, 0.6667, 0.1191], ["C", 0.3333, 0.0, 0.1191], ["C", 0.1667, 0.1667, 0.1191], ["C", 0.3333, 0.5, 0.1191], ["C", 0.5, 0.8333, 0.1191], ["C", 0.5, 0.3333, 0.1191], ["C", 0.6667, 0.6667, 0.1191], ["C", 0.8333, 0.0, 0.1191], ["C", 0.6667, 0.1667, 0.1191], ["C", 0.8333, 0.5, 0.1191], ["C", 0.0, 0.8333, 0.1191], ["C", 0.0, 0.3333, 0.1191], ["Si", 0.1667, 0.6667, 0.1587], ["Si", 0.3333, 0.0, 0.1587], ["Si", 0.1667, 0.1667, 0.1587], ["Si", 0.3333, 0.5, 0.1587], ["Si", 0.5, 0.8333, 0.1587], ["Si", 0.5, 0.3333, 0.1587], ["Si", 0.6667, 0.6667, 0.1587], ["Si", 0.8333, 0.0, 0.1587], ["Si", 0.6667, 0.1667, 0.1587], ["Si", 0.8333, 0.5, 0.1587], ["Si", 0.0, 0.8333, 0.1587], ["Si", 0.0, 0.3333, 0.1587], ["C", 1.0, 0.5, 0.1718], ["C", 0.1667, 0.8333, 0.1718], ["C", 0.0, 0.0, 0.1718], ["C", 0.1667, 0.3333, 0.1718], ["C", 0.3333, 0.6667, 0.1718], ["C", 0.3333, 0.1667, 0.1718], ["C", 0.5, 0.5, 0.1718], ["C", 0.6667, 0.8333, 0.1718], ["C", 0.5, 1.0, 0.1718], ["C", 0.6667, 0.3333, 0.1718], ["C", 0.8333, 0.6667, 0.1718], ["C", 0.8333, 0.1667, 0.1718], ["Si", 1.0, 0.5, 0.2116], ["Si", 0.1667, 0.8333, 0.2116], ["Si", 0.0, 0.0, 0.2116], ["Si", 0.1667, 0.3333, 0.2116], ["Si", 0.3333, 0.6667, 0.2116], ["Si", 0.3333, 0.1667, 0.2116], ["Si", 0.5, 0.5, 0.2116], ["Si", 0.6667, 0.8333, 0.2116], ["Si", 0.5, 1.0, 0.2116], ["Si", 0.6667, 0.3333, 0.2116], ["Si", 0.8333, 0.6667, 0.2116], ["Si", 0.8333, 0.1667, 0.2116], ["C", 0.1667, 0.6667, 0.2249], ["C", 0.3333, 0.0, 0.2249], ["C", 0.1667, 0.1667, 0.2249], ["C", 0.3333, 0.5, 0.2249], ["C", 0.5, 0.8333, 0.2249], ["C", 0.5, 0.3333, 0.2249], ["C", 0.6667, 0.6667, 0.2249], ["C", 0.8333, 0.0, 0.2249], ["C", 0.6667, 0.1667, 0.2249], ["C", 0.8333, 0.5, 0.2249], ["C", 0.0, 0.8333, 0.2249], ["C", 0.0, 0.3333, 0.2249], ["H", 0.1667, 0.6667, 0.2474], ["H", 0.3333, 0.0, 0.2474], ["H", 0.1667, 0.1667, 0.2474], ["H", 0.3333, 0.5, 0.2474], ["H", 0.5, 0.8333, 0.2474], ["H", 0.5, 0.3333, 0.2474], ["H", 0.6667, 0.6667, 0.2474], ["H", 0.8333, 0.0, 0.2474], ["H", 0.6667, 0.1667, 0.2474], ["H", 0.8333, 0.5, 0.2474], ["H", 0.0, 0.8333, 0.2474], ["H", 0.0, 0.3333, 0.2474], ["Zn", 0.0676, 0.9041, 0.7967], ["Al", 0.3274, 0.4609, 0.7387], ["O", 0.0567, 0.0764, 0.7138], ["Zn", 0.8632, 0.6429, 0.6877], ["O", 0.4662, 0.8899, 0.7228], ["O", 0.4116, 0.3837, 0.7176], ["Al", 0.4839, 0.1917, 0.7808], ["Al", 0.0318, 0.3823, 0.8282], ["O", 0.5547, 0.8233, 0.8649], ["O", 0.4797, 0.4762, 0.963], ["O", 0.9848, 0.755, 0.765], ["O", 0.3647, 0.0195, 0.7639], ["O", 0.7751, 0.9894, 0.6917], ["Zn", 0.6258, 0.0029, 0.8843], ["Al", 0.6947, 0.144, 0.8248], ["O", 0.0001, 0.4808, 0.9663], ["Al", 0.5695, 0.8085, 0.8279], ["Zn", 0.8495, 0.5056, 0.9419], ["O", 0.6735, 0.3282, 0.9648], ["O", 0.1684, 0.996, 0.9227], ["O", 0.4182, 0.3223, 0.7883], ["Al", 0.1127, 0.7353, 0.834], ["Al", 0.7988, 0.2973, 0.748], ["O", 0.169, 0.7675, 0.7211], ["O", 0.1898, 0.8493, 0.9663], ["O", 0.6192, 0.6789, 0.8163], ["O", 0.9867, 0.6433, 0.6613], ["O", 0.7018, 0.4985, 0.8112], ["O", 0.8305, 0.1804, 0.9662], ["Zn", 0.584, 0.6681, 0.8873], ["O", 0.8187, 0.8978, 0.7633], ["O", 0.0031, 0.6737, 0.9213], ["Zn", 0.9989, 0.0954, 0.752], ["O", 0.0326, 0.1613, 0.6554], ["Al", 0.224, 0.2749, 0.7882], ["O", 0.3964, 0.7696, 0.818], ["Al", 0.9885, 0.4919, 0.6467], ["O", 0.8034, 0.1367, 0.7573], ["O", 0.6987, 0.1658, 0.8612], ["O", 0.5277, 0.5232, 0.6088], ["Al", 0.3604, 0.0324, 0.67], ["O", 0.53, 0.0997, 0.8067], ["Al", 0.9928, 0.325, 0.9441], ["O", 0.0012, 0.495, 0.6105], ["Zn", 0.2572, 0.1807, 0.7121], ["O", 0.3313, 0.6044, 0.7198], ["O", 0.6017, 0.6409, 0.6606], ["Zn", 0.1659, 0.6541, 0.9384], ["Al", 0.72, 0.9737, 0.7775], ["O", 0.0647, 0.5611, 0.8195], ["Zn", 0.8664, 0.021, 0.6304], ["O", 0.7483, 0.2461, 0.7123], ["O", 0.3232, 0.185, 0.6089], ["O", 0.1926, 0.756, 0.8671], ["Zn", 0.2731, 0.5885, 0.7988], ["O", 0.7126, 0.6357, 0.8699], ["Zn", 0.0054, 0.8235, 0.9468], ["Al", 0.4146, 0.738, 0.7483], ["Al", 0.1478, 0.1486, 0.9401], ["Al", 0.08, 0.6686, 0.7523], ["O", 0.5139, 0.0145, 0.6116], ["O", 0.0292, 0.0227, 0.6096], ["Al", 0.3832, 0.9, 0.7936], ["O", 0.1382, 0.306, 0.9663], ["O", 0.1735, 0.3309, 0.6101], ["Zn", 0.8209, 0.0104, 0.9431], ["Zn", 0.6124, 0.4257, 0.7325], ["O", 0.6676, 0.8461, 0.9641], ["Al", 0.3343, 0.0028, 0.9413], ["Al", 0.957, 0.0355, 0.6828], ["Zn", 0.2493, 0.6849, 0.6906], ["O", 0.8379, 0.6596, 0.9652], ["O", 0.4923, 0.1631, 0.9249], ["O", 0.8119, 0.7342, 0.7142], ["Al", 0.3323, 0.939, 0.7297], ["O", 0.5332, 0.8754, 0.7725], ["Zn", 0.4966, 0.8273, 0.9407], ["O", 0.6679, 0.44, 0.6919], ["Al", 0.8259, 0.7462, 0.7509], ["Zn", 0.4627, 0.3157, 0.939], ["Zn", 0.0427, 0.8367, 0.6411], ["Zn", 0.3315, 0.499, 0.9389], ["Al", 0.6705, 0.1872, 0.6292], ["O", 0.2847, 0.3038, 0.9191], ["O", 0.3603, 0.0772, 0.706], ["O", 0.6458, 0.318, 0.6098], ["O", 0.4975, 0.0173, 0.9658], ["Zn", 0.4869, 0.3406, 0.6273], ["O", 0.3371, 0.3668, 0.6511], ["Zn", 0.8631, 0.4807, 0.798], ["O", 0.1362, 0.4651, 0.9222], ["O", 0.002, 0.0013, 0.9648], ["Zn", 0.7122, 0.7902, 0.6867], ["O", 0.6859, 0.8369, 0.6112], ["O", 0.8272, 0.3178, 0.9229], ["Al", 0.7595, 0.6476, 0.8351], ["O", 0.2231, 0.8769, 0.811], ["O", 0.8172, 0.3295, 0.654], ["Zn", 0.141, 0.8352, 0.8975], ["O", 0.0988, 0.0904, 0.7882], ["O", 0.8042, 0.1526, 0.6111], ["O", 0.3322, 0.6649, 0.9646], ["O", 0.181, 0.3835, 0.8105], ["O", 0.6566, 0.0189, 0.9229], ["O", 0.1718, 0.8296, 0.6111], ["O", 0.8548, 0.2956, 0.8127], ["O", 0.5483, 0.1658, 0.66], ["Zn", 0.3403, 0.8233, 0.6278], ["O", 0.2169, 0.0482, 0.6558], ["Zn", 0.86, 0.2982, 0.8845], ["Al", 0.6748, 0.6796, 0.6266], ["O", 0.4428, 0.6624, 0.9106], ["O", 0.8946, 0.8736, 0.66], ["Al", 0.6962, 0.2968, 0.682], ["O", 0.1615, 0.5192, 0.6591], ["O", 0.94, 0.4786, 0.7563], ["O", 0.825, 0.6771, 0.6111], ["O", 0.6369, 0.2951, 0.7593], ["O", 0.3063, 0.148, 0.9652], ["O", 0.995, 0.1659, 0.9235], ["Al", 0.1783, 0.1678, 0.6343], ["Al", 0.5668, 0.528, 0.7904], ["Al", 0.2598, 0.4752, 0.635], ["O", 0.7082, 0.9858, 0.8152], ["O", 0.3335, 0.6435, 0.6121], ["Zn", 0.4894, 0.4613, 0.6803], ["O", 0.6695, 0.5811, 0.7591], ["O", 0.2538, 0.7144, 0.7682], ["O", 0.3287, 0.8509, 0.9201], ["Al", 0.6525, 0.1738, 0.9412], ["O", 0.3368, 0.8581, 0.6664], ["O", 0.9512, 0.7501, 0.8297], ["Zn", 0.3499, 0.7459, 0.8852], ["Zn", 0.6681, 0.0342, 0.7175], ["Zn", 0.1425, 0.3256, 0.8951], ["O", 0.0316, 0.3389, 0.8639], ["O", 0.1834, 0.3079, 0.7534], ["O", 0.42, 0.5739, 0.7688]]}, "definitions": "The barrier for holes is the channel's valence edge less the insulator's, and that for electrons is the insulator's conduction edge less the channel's. By our own rule, the glass's valence edge passes over one filled level for every 20 anions, which in oxides usually puts it 0.2 to 0.7 eV under the highest, and with nitrogen can put it further. Its conduction edge passes over up to as many empty levels that are spread over fewer than ten atoms.", "run_times": ["r²SCAN and HSE06 on the channel's crystal (8 atoms): 8 s on 16 vCPUs (Intel Xeon).", "melt, quench and vibrations of the glass with PET-MAD, 6 runs (135 atoms): 1,698 to 4,208 s each on 4 vCPUs (AMD EPYC, Intel Xeon).", "r²SCAN relaxation of the glass in the DFT code, 6 runs (135 atoms): 118 to 865 s each on 16 vCPUs (AMD EPYC, Intel Xeon).", "levels of the glass in the DFT code, once with HSE06 and twice with dielectric-dependent PBE0, 6 runs (135 atoms): 339 to 530 s each on 16 vCPUs (AMD EPYC).", "melt and quench of the insulator on the channel with PET-MAD, 10 runs (306 atoms): 753 to 2,577 s each on 16 vCPUs (AMD EPYC, Intel Xeon).", "r²SCAN relaxation of the stack in the DFT code, 10 runs (402 atoms): 156 to 491 s each on 16 vCPUs (AMD EPYC, Intel Xeon)."]}